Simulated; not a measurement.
{"formula": "VPd6Ag5", "space_group": "Cmmm", "property": "relaxed structure and formation energy", "method": {"name": "r²SCAN", "program": "dft", "known_error": "On magnetic metals in our tests, it missed measured formation enthalpies by 0.08 eV per atom and volumes by 2% on average. Its competing phases and elements may have used any of our builds. Put on one zero, their energies agreed within 0.13 meV per atom in nine of ten, but about one magnetic run in fifty ended in another state."}, "notes": ["A learned potential took the relaxation's first steps, and DFT finished it. No distortion of lower symmetry was looked for, except any that an order of spins or orbitals brings, so the crystal may be unstable against one.", "The hull is built from a list of measured and predicted phases of these elements, in the same method. Most of those were relaxed by a learned potential and then loosely by DFT, which in a few left the potential's cell as it was.", "In our tests the cohesive energies of 22 transition metals missed by 0.4 eV per atom on average, and a compound carries its elements' errors in proportion.", "The states at the Fermi level are averaged over about 0.1 eV.", "A label such as Pd1 counts that element's sites, in the structure's order.", "The formation energy is relative to bcc V, fcc Pd (ferromagnetic in r²SCAN, unlike the real metal; the moments lower that metal by about 10 meV per Pd atom) and fcc Ag.", "Our list of phases has no other structure of this formula, so none was compared.", "r²SCAN can give a metal moments that are too large, or that the real one lacks, and can choose the wrong order."], "caution": "Some of these results are doubtful; see the notes after them.", "structure": {"cell": {"a": 4.063, "b": 12.19, "c": 7.646}, "sites": [["V", "2a", 0, 0, 0], ["Pd", "4l", 0, 0.5, 0.2334], ["Pd", "8n", 0, 0.1618, 0.2439], ["Ag", "2d", 0, 0, 0.5], ["Ag", "4i", 0, 0.3303, 0], ["Ag", "4j", 0, 0.3344, 0.5]], "relaxed_in": "r²SCAN", "before_relaxation": {"source": "a guess, made by putting other elements into a known structure and scaling its cell", "space_group": "Cmmm", "cell": {"a": 4.17, "b": 12.476, "c": 7.425}, "sites": [["V", "2a", 0, 0, 0], ["Pd", "4l", 0, 0.5, 0.242], ["Pd", "8n", 0, 0.165, 0.2481], ["Ag", "2d", 0, 0, 0.5], ["Ag", "4i", 0, 0.3321, 0], ["Ag", "4j", 0, 0.335, 0.5]]}}, "values": {"formation_energy_eV_per_atom": -0.101, "energy_above_hull_meV_per_atom": 46, "cohesive_energy_eV_per_atom": 3.74, "band_gap_eV": 0.0, "states_at_fermi_level_per_eV_per_atom": 0.44, "unenhanced_sommerfeld_coefficient_mJ_per_K2_per_mol_of_atoms": 1.03, "density_g_per_cm3": 10.78, "volume_Å3_per_atom": 15.78, "magnetic_order": "antiferromagnetic", "kind_of_order_is_decided_in_this_method": false, "net_moment_μB_per_formula_unit": 0.0, "dimensions_of_bonding": 3, "is_polar": false, "nearest_neighbours_Å": {"V–Pd": 2.7, "Pd–Ag": 2.73}, "neighbours": {"V": "8 Pd (4 at 2.70 and 4 at 2.71 Å) and 4 Ag at 2.90 Å [cuboctahedron]", "Pd1": "2 V at 2.70 Å, 6 Ag (2 at 2.73, 2 at 2.87 and 2 at 2.88 Å) and 4 Pd at 2.83 Å [cuboctahedron]", "Pd2": "1 V at 2.71 Å, 7 Ag at 2.76 to 2.87 Å and 4 Pd (2 at 2.83 and 2 at 2.96 Å) [cuboctahedron]", "Ag1": "8 Pd (4 at 2.78 and 4 at 2.88 Å) and 4 Ag at 2.86 Å [cuboctahedron]", "Ag2": "8 Pd (2 at 2.73, 4 at 2.76 and 2 at 2.77 Å), 2 Ag at 2.82 Å and 2 V at 2.90 Å [cuboctahedron]", "Ag3": "8 Pd (4 at 2.82 and 4 at 2.87 Å) and 4 Ag (2 at 2.86 and 2 at 2.89 Å) [cuboctahedron]"}, "lowest_mixture_of_other_formulas": [{"formula": "PdAg3", "space_group": "P4/mmm", "share_of_atoms": 0.556, "formation_energy_eV_per_atom": -0.075, "structure_is_by_analogy": true}, {"formula": "VPd5", "space_group": "Cmmm", "share_of_atoms": 0.333, "formation_energy_eV_per_atom": -0.224, "structure_is_from": "Alexandria"}, {"formula": "VPd3", "space_group": "I4/mmm", "share_of_atoms": 0.111, "formation_energy_eV_per_atom": -0.278, "structure_is_from": "the Materials Project"}], "energy_above_that_mixture_meV_per_atom": 46}, "notes_on_the_results": {"notes": ["The magnetic order is undecided, since the states that were compared may fill their orbitals differently."]}, "run_times": {"relaxation_and_ground_state": ["The learned potential PET-OMat, first guess at the structure, which DFT may not use (12 atoms): 7 s on 4 vCPUs (AMD EPYC).", "r²SCAN single point, 4 runs (12 atoms): from 9 s (162 k-points, light settings) to 61 s (162 k-points, spin-polarised, light settings) on 4 vCPUs, summing to 2.3 min.", "r²SCAN single point, 8 runs (spin-polarised): from 13 s (24 atoms, 81 k-points, light settings) to 1.8 min (24 atoms, 240 k-points) on 16 vCPUs, summing to 5.3 min.", "r²SCAN relaxation, 2 runs (spin-polarised, 5 steps): 41 s (12 atoms, 216 k-points) and 2.0 min (24 atoms, 135 k-points) on 16 vCPUs (Intel Xeon).", "r²SCAN single point with band energies (24 atoms, 240 k-points, bands at 126 k-points, spin-polarised): 65 s on 16 vCPUs (AMD EPYC).", "Together these used 2.6 vCPU-hours."]}}